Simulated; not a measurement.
{"formula": "Sr8InGa2", "space_group": "Imm2", "property": "electric field gradients and quadrupole couplings", "method": {"name": "r²SCAN", "program": "dft", "known_error": "In our tests on 74 crystals, none a known magnet or with a U, 83 quadrupole couplings lay typically 10% from the measured ones, but small ones can be far off, and in four salts with nearly degenerate d orbitals Fe's Mössbauer splittings were mostly 1.6 to 3 times too large."}, "notes": ["The gradients are for atoms at rest. Vzz is the tensor's principal value of largest size. A coupling is the size of eQVzz/h, for the isotope's tabulated quadrupole moment Q (Stone, IAEA, INDC(NDS)-0833, 2021). A site's number counts its element's sites in the structure's order.", "Spin–orbit coupling is left out, which can move the gradients at and beside In. In our tests it moved some heavy elements' by next to nothing, and Bi's in Bi₂Se₃ by over half.", "The gradients are those of the magnetic state, whose order, uneven filling of the orbitals or slight distortion can give a site a gradient or an asymmetry that the structure's symmetry forbids. Where it makes a site's atoms differ, the largest is given. An NQR line leaves out the hyperfine field of that order, which would split it."], "caution": "The crystal's structure or ground state is in some doubt; see the notes after the results.", "values": {"sites": {"Sr1": {"Vzz_1e21_V_per_m2": 2.14, "asymmetry": 0.55, "isotope": "87Sr", "quadrupole_coupling_size_MHz": 15.8, "highest_NQR_line_MHz": 2.56}, "Sr2": {"Vzz_1e21_V_per_m2": -2.45, "asymmetry": 0.1, "isotope": "87Sr", "quadrupole_coupling_size_MHz": 18.1, "highest_NQR_line_MHz": 3.01}, "Sr3": {"Vzz_1e21_V_per_m2": 1.28, "asymmetry": 0.04, "isotope": "87Sr", "quadrupole_coupling_size_MHz": 9.44, "highest_NQR_line_MHz": 1.57}, "Sr4": {"Vzz_1e21_V_per_m2": 4.6, "asymmetry": 0.65, "isotope": "87Sr", "quadrupole_coupling_size_MHz": 33.9, "highest_NQR_line_MHz": 5.46}, "Sr5": {"Vzz_1e21_V_per_m2": 3.46, "asymmetry": 0.59, "isotope": "87Sr", "quadrupole_coupling_size_MHz": 25.6, "highest_NQR_line_MHz": 4.14}, "In": {"Vzz_1e21_V_per_m2": -7.54, "asymmetry": 0.35, "isotope": "115In", "quadrupole_coupling_size_MHz": 141, "highest_NQR_line_MHz": 23.2}, "Ga": {"Vzz_1e21_V_per_m2": 3.51, "asymmetry": 0.51, "Vzz_axis": "along b", "isotope": "69Ga", "quadrupole_coupling_size_MHz": 14.5, "highest_NQR_line_MHz": 7.56}}}, "structure": {"cell": {"a": 5.759, "b": 18.882, "c": 7.941}, "sites": [["Sr", "2a", 0, 0, 0], ["Sr", "2b", 0, 0.5, 0.1985], ["Sr", "4d", 0, 0.1561, 0.6319], ["Sr", "4d", 0, 0.2119, 0.0921], ["Sr", "4d", 0, 0.3983, 0.7741], ["In", "2a", 0, 0, 0.4168], ["Ga", "4d", 0, 0.342, 0.3838]], "relaxed_in": "r²SCAN", "starting_structure": "a calculated one from the Alexandria database"}, "ground_state": {"method": "r²SCAN", "program": "dft", "energy_above_hull_meV_per_atom": 20, "magnetic_order": "ferromagnetic", "kind_of_order_is_decided_in_this_method": false}, "notes_on_the_results": {"notes": ["By Löwdin's projections, Ga's p orbital along the axis of Vzz holds 0.83 electrons, and the two across it 0.91 each on average. These counts move charge from anions to cations, so they compare only between sites with like neighbours, and to about 0.03 electron. In our tests an imbalance of under 0.2 electron followed the gradient poorly.", "At Sr1, Sr2, Sr3, Sr4, Sr5 and In, a coarser mesh of k-points may change the gradient by up to a quarter, or by 0.04 × 10²¹ V/m² where it is small.", "The remaining notes are on the crystal's structure and ground state.", "DFT often gives a metal weak moments that the real one lacks, so this one's may not be real."]}, "run_times": {"this_property": ["r²SCAN single point with electric field gradients, 2 runs (11 atoms, spin-polarised): 91 s (240 k-points) and 3.1 min (480 k-points) on 16 vCPUs (AMD EPYC).", "r²SCAN single point (11 atoms, 240 k-points, spin-polarised): 99 s on 16 vCPUs (AMD EPYC).", "Together these used 1.7 vCPU-hours."]}}